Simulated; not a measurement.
{"material": "In(101) on TeO₂(100) (paratellurite structure)", "family": "metal films on ceramics with which they would react", "design": {"metal": "In(101)", "substrate": "TeO2(100)"}, "interface": "In(101) on TeO₂(100) (paratellurite structure)", "metal_structure": "body-centred tetragonal", "model": "A clean film on a clean face, at 0 K. It is strained to a common cell with at least six of its atoms to a layer, and never to a smaller one or a multiple of that, even where the two lattices match, so it usually meets the face at many different sites. The work of adhesion is the work to part them, or twice the metal's surface energy if that is less. The contact angle follows from it by the Young–Dupré equation.", "method": "r²SCAN+rVV10 with PAW at 450 eV, in the DFT code. The learned potential PET-MAD searched for the face's reconstruction and the film's placing, and DFT relaxed the lowest that it found, with the ceramic's lower half held and the film's outer layers rigid. There is no dipole correction. Each material's crystal and surface energy, and an insulator's band edges, were calculated once beforehand, and aren't among this design's timed runs.", "check_against_measurements": {"summary": "This method failed its check. On 45 pairs that would react, changes in the work of adhesion were 1.3 J/m² from those of liquid drops, mostly read at second hand, where 0.45 was allowed and predicting none gives 0.94. Under half of the large changes had the right sign. The drops' works were divided by 0.78, for temperature. A real drop lies on the products of its reaction, while this film lies on the unreacted crystal. The angle was not scored, and the height and any barrier are unchecked.", "properties": {}}, "caution": "Some of these results are doubtful; see the notes after them.", "work_of_adhesion_J_per_m2": 0.57, "work_to_part_J_per_m2": 0.57, "work_to_part_before_sides_relax_J_per_m2": 1.49, "work_to_part_by_PET_MAD_J_per_m2": 0.45, "given_back_as_sides_relax_J_per_m2": {"film": 0.32, "ceramic": 0.6}, "contact_angle_degrees": 84, "metal_surface_energy_J_per_m2": 0.52, "ceramic_surface_energy_mean_of_both_faces_J_per_m2": 0.66, "first_layer_above_highest_ceramic_atom_angstrom": 1.63, "first_layer_to_nearest_ceramic_atom": {"In–Te": {"least_angstrom": 2.94, "mean_angstrom": 3.38, "film_atoms": 11, "film_atoms_near_the_least": 4, "near_means_within_angstrom": 0.35}, "In–O": {"least_angstrom": 2.15, "mean_angstrom": 3.11, "film_atoms": 11, "film_atoms_near_the_least": 4, "near_means_within_angstrom": 0.35}}, "in_the_top_angstrom_of_a_cell_of_the_bare_face": "1 Te and 3 O", "area_angstrom2": 109.6, "film_principal_strains": [0.0521, -0.0032], "angle_as_laid_between_film_shortest_in_plane_bond_and_face_shortest_repeat_degrees": 38.5, "k_mesh": [3, 2, 1], "electron_barrier_with_HSE06_edges_eV": 1.63, "ceramic_HSE06_gap_on_its_mesh_eV": 4.25, "barrier_range_over_the_middle_atoms_eV": 0.36, "barrier_definition": "The bulk's HSE06 conduction edge, lined up on the electrostatic potential at the slab's middle atoms, less the slab's r²SCAN+rVV10 Fermi level. The range is the span of those atoms' line-ups. That span is between single sites of a thin, relaxed slab, and isn't the mean's error. In 173 test designs the innermost atoms alone moved the mean by at most about 0.25 eV.", "bulk_HSE06_and_r2SCAN_edges_seconds_on_16_CPUs": 32, "crystals": ["TeO₂ is indexed in P41212, with a = 4.788 Å, c = 7.630 Å, as DFT relaxed it. It started from the Crystallography Open Database's entry 1530871, which PET-MAD relaxed first."], "structure_relaxed_by_PET_MAD": {"cell_angstrom": [[4.788, 7.63, 0.0], [-9.575, 7.63, 0.0], [0.0, 0.0, 30.539]], "elements": ["Te", "Te", "Te", "O", "O", "O", "O", "O", "O", "O", "O", "O", "O", "O", "O", "Te", "Te", "Te", "Te", "Te", "Te", "O", "O", "O", "O", "O", "O", "O", "O", "O", "O", "O", "O", "Te", "Te", "Te", "Te", "Te", "Te", "O", "O", "O", "O", "O", "O", "O", "O", "O", "O", "O", "O", "Te", "Te", "Te", "Te", "Te", "Te", "O", "O", "O", "O", "O", "O", "O", "O", "O", "O", "O", "O", "Te", "Te", "Te", "In", "In", "In", "In", "In", "In", "In", "In", "In", "In", "In", "In", "In", "In", "In", "In", "In", "In", "In", "In", "In", "In", "In", "In", "In", "In", "In", "In", "In", "In", "In", "In", "In", "In", "In", "In", "In", "In", "In", "In", "In", "In", "In", "In"], "positions_angstrom": [[-2.52, 13.245, 5.5], [2.268, 5.615, 5.5], [-2.52, 5.615, 5.5], [-3.99, 12.123, 5.656], [0.797, 4.493, 5.656], [-3.99, 4.493, 5.656], [-0.762, 9.897, 6.436], [-5.55, 9.897, 6.436], [-0.762, 2.267, 6.436], [-7.94, 7.189, 6.24], [1.636, 7.189, 6.24], [-3.152, 7.189, 6.24], [-6.291, 5.097, 7.035], [-6.291, 12.727, 7.035], [-1.504, 5.097, 7.035], [-0.168, 11.277, 7.432], [-4.956, 11.277, 7.432], [-0.168, 3.647, 7.432], [-4.69, 7.7, 7.74], [-9.478, 7.7, 7.74], [0.097, 7.7, 7.74], [-3.539, 9.084, 8.291], [-8.326, 9.084, 8.291], [1.249, 9.084, 8.291], [-1.657, 10.963, 8.88], [-6.445, 10.963, 8.88], [-1.657, 3.333, 8.88], [-4.062, 13.876, 8.774], [0.726, 6.246, 8.774], [-4.062, 6.246, 8.774], [-1.153, 8.119, 9.389], [-5.94, 8.119, 9.389], [3.635, 8.119, 9.389], [-2.279, 9.538, 9.929], [-7.066, 9.538, 9.929], [-2.279, 1.908, 9.929], [-2.578, 13.36, 10.141], [2.238, 5.688, 10.096], [-2.53, 5.702, 10.079], [-3.681, 11.914, 10.698], [1.142, 4.247, 10.63], [-3.648, 4.293, 10.675], [-0.705, 10.025, 11.311], [-5.512, 10.026, 11.336], [-0.697, 2.367, 11.317], [-8.0, 7.111, 11.293], [1.625, 7.052, 11.291], [-3.072, 7.102, 11.262], [-6.04, 5.272, 11.786], [-6.038, 12.886, 11.823], [-1.19, 5.276, 11.739], [-0.123, 11.504, 12.334], [-4.897, 11.489, 12.361], [-0.108, 3.852, 12.332], [-4.578, 7.622, 12.559], [-4.677, 15.145, 12.719], [0.12, 7.569, 12.561], [-3.368, 9.019, 13.112], [-8.224, 8.983, 13.167], [1.409, 8.973, 13.041], [-1.651, 11.071, 13.815], [-6.448, 10.992, 13.871], [-1.624, 3.437, 13.76], [-4.029, 13.801, 13.829], [0.596, 6.259, 13.819], [-4.115, 6.252, 13.772], [-0.988, 8.264, 14.43], [-5.775, 8.196, 14.362], [-0.996, 0.645, 14.509], [-2.303, 9.612, 14.831], [-7.125, 9.481, 14.736], [2.404, 9.585, 14.676], [-3.31, 13.318, 15.86], [-5.193, 15.313, 16.902], [-8.134, 15.572, 17.474], [-9.948, 18.214, 17.15], [-0.087, 18.795, 17.092], [-5.405, 18.309, 17.336], [-7.584, 20.412, 16.959], [-10.064, 21.481, 15.6], [-7.656, 12.386, 17.212], [-10.033, 14.098, 15.712], [-9.152, 23.484, 17.573], [-6.407, 10.888, 19.804], [-6.708, 14.394, 19.866], [-9.908, 16.007, 19.817], [-12.721, 17.519, 19.718], [-4.293, 16.663, 19.762], [-7.407, 18.168, 19.711], [-10.386, 19.715, 19.71], [-3.874, 13.122, 19.498], [-4.704, 20.25, 19.779], [-7.664, 21.643, 19.752], [-11.088, 22.81, 19.689], [-5.162, 9.404, 22.34], [-5.598, 12.872, 22.34], [-8.644, 14.259, 22.34], [-11.691, 15.646, 22.34], [-2.986, 14.953, 22.34], [-6.033, 16.34, 22.34], [-9.079, 17.727, 22.34], [-12.126, 19.115, 22.34], [-3.421, 18.421, 22.34], [-6.468, 19.808, 22.34], [-9.515, 21.196, 22.34], [-4.55, 11.411, 25.039], [-4.985, 14.879, 25.039], [-8.031, 16.266, 25.039], [-11.078, 17.653, 25.039], [-2.373, 16.96, 25.039], [-5.42, 18.347, 25.039], [-8.467, 19.734, 25.039], [-11.513, 21.122, 25.039], [-7.596, 12.798, 25.039], [-10.643, 14.185, 25.039], [-8.902, 23.202, 25.039]]}, "structure_relaxed_by_DFT": {"cell_angstrom": [[4.788, 7.63, 0.0], [-9.575, 7.63, 0.0], [0.0, 0.0, 30.539]], "elements": ["Te", "Te", "Te", "O", "O", "O", "O", "O", "O", "O", "O", "O", "O", "O", "O", "Te", "Te", "Te", "Te", "Te", "Te", "O", "O", "O", "O", "O", "O", "O", "O", "O", "O", "O", "O", "Te", "Te", "Te", "Te", "Te", "Te", "O", "O", "O", "O", "O", "O", "O", "O", "O", "O", "O", "O", "Te", "Te", "Te", "Te", "Te", "Te", "O", "O", "O", "O", "O", "O", "O", "O", "O", "O", "O", "O", "Te", "Te", "Te", "In", "In", "In", "In", "In", "In", "In", "In", "In", "In", "In", "In", "In", "In", "In", "In", "In", "In", "In", "In", "In", "In", "In", "In", "In", "In", "In", "In", "In", "In", "In", "In", "In", "In", "In", "In", "In", "In", "In", "In", "In", "In", "In", "In"], "positions_angstrom": [[-2.52, 13.245, 5.5], [2.268, 5.615, 5.5], [-2.52, 5.615, 5.5], [-3.99, 12.123, 5.656], [0.797, 4.493, 5.656], [-3.99, 4.493, 5.656], [-0.762, 9.897, 6.436], [-5.55, 9.897, 6.436], [-0.762, 2.267, 6.436], [-7.94, 7.189, 6.24], [1.636, 7.189, 6.24], [-3.152, 7.189, 6.24], [-6.291, 5.097, 7.035], [-6.291, 12.727, 7.035], [-1.504, 5.097, 7.035], [-0.168, 11.277, 7.432], [-4.956, 11.277, 7.432], [-0.168, 3.647, 7.432], [-4.69, 7.7, 7.74], [-9.478, 7.7, 7.74], [0.097, 7.7, 7.74], [-3.539, 9.084, 8.291], [-8.326, 9.084, 8.291], [1.249, 9.084, 8.291], [-1.657, 10.963, 8.88], [-6.445, 10.963, 8.88], [-1.657, 3.333, 8.88], [-4.062, 13.876, 8.774], [0.726, 6.246, 8.774], [-4.062, 6.246, 8.774], [-1.153, 8.119, 9.389], [-5.94, 8.119, 9.389], [3.635, 8.119, 9.389], [-2.279, 9.538, 9.929], [-7.066, 9.538, 9.929], [-2.279, 1.908, 9.929], [-2.545, 13.332, 10.157], [2.258, 5.687, 10.132], [-2.494, 5.664, 10.054], [-3.678, 11.898, 10.678], [1.151, 4.242, 10.606], [-3.629, 4.278, 10.608], [-0.7, 10.006, 11.258], [-5.523, 10.017, 11.248], [-0.668, 2.352, 11.238], [-7.957, 7.088, 11.287], [1.648, 7.05, 11.308], [-3.028, 7.089, 11.207], [-6.049, 5.217, 11.741], [-6.045, 12.827, 11.79], [-1.189, 5.25, 11.66], [-0.134, 11.456, 12.333], [-4.894, 11.424, 12.324], [-0.13, 3.831, 12.29], [-4.568, 7.606, 12.414], [-4.712, 15.135, 12.639], [0.09, 7.61, 12.552], [-3.528, 9.06, 12.933], [-8.307, 8.978, 13.141], [1.307, 9.001, 13.086], [-1.595, 11.065, 13.714], [-6.48, 10.905, 13.758], [-1.706, 3.416, 13.55], [-4.112, 13.781, 13.752], [0.501, 6.247, 13.771], [-4.088, 6.254, 13.651], [-1.139, 8.236, 14.311], [-5.902, 8.088, 14.238], [-1.094, 0.585, 14.33], [-2.304, 9.697, 14.924], [-7.143, 9.426, 14.679], [2.442, 9.656, 14.706], [-3.276, 13.113, 15.688], [-5.232, 15.148, 16.573], [-8.205, 15.51, 17.176], [-9.949, 18.046, 17.019], [-0.115, 18.547, 16.845], [-5.147, 18.255, 17.018], [-7.658, 20.094, 16.776], [-10.094, 21.465, 15.419], [-7.524, 12.494, 16.806], [-10.288, 14.084, 15.566], [-8.662, 23.261, 17.228], [-6.413, 10.963, 19.468], [-6.668, 14.379, 19.505], [-9.965, 15.91, 19.497], [-12.784, 17.463, 19.432], [-4.123, 16.555, 19.369], [-7.198, 17.897, 19.364], [-10.36, 19.634, 19.428], [-3.762, 13.129, 19.228], [-4.634, 20.219, 19.394], [-7.598, 21.404, 19.478], [-10.857, 22.856, 19.291], [-5.158, 9.334, 21.936], [-5.593, 12.802, 21.936], [-8.64, 14.189, 21.936], [-11.686, 15.577, 21.936], [-2.982, 14.883, 21.936], [-6.028, 16.27, 21.936], [-9.075, 17.658, 21.936], [-12.122, 19.045, 21.936], [-3.417, 18.351, 21.936], [-6.464, 19.738, 21.936], [-9.51, 21.126, 21.936], [-4.545, 11.341, 24.635], [-4.981, 14.809, 24.635], [-8.027, 16.196, 24.635], [-11.074, 17.584, 24.635], [-2.369, 16.89, 24.635], [-5.416, 18.277, 24.635], [-8.462, 19.664, 24.635], [-11.509, 21.052, 24.635], [-7.592, 12.728, 24.635], [-10.639, 14.115, 24.635], [-8.898, 23.133, 24.635]]}, "notes_on_the_results": {"warnings": ["The first layer's atoms have moved sideways against one another by 1.0 Å in rms, so that layer has turned or rearranged under the rest of the film, and the results are for that structure. In PET-MAD this placing takes 0.45 J/m² to part, against a median of 0.42 for all 16.", "The ceramic's top, from which the height is taken, is at its highest Te, and 0.37 Å above the bare face's. Of the atoms in its outer 1 Å, 3 of 3 Te have risen by 0.13 to 0.37 Å, 2 of 9 O have risen by 0.18 to 0.20 Å and 3 of 9 O have sunk by 0.13 to 0.29 Å. The rest have kept their heights within 0.1 Å.", "Relaxed from where they part, the two sides would give 0.63 J/m². The work to part is less, since a side lies lower when it's relaxed as it was first made.", "In every placing that PET-MAD tried, some atom left its layer, so this interface is not abrupt.", "By PET-MAD's energies of known phases, these two would react, by 0.78 eV an atom. This is their contact before any new phase has grown."]}, "run_times": ["search of a film's placings with PET-MAD (116 atoms): 174 s on 16 vCPUs (AMD EPYC).", "r²SCAN+rVV10 relaxation of a slab, 5 runs (44 to 116 atoms): 55 to 764 s each on 16 vCPUs (AMD EPYC, Intel Xeon).", "r²SCAN+rVV10 levels of a slab (116 atoms): 136 s on 16 vCPUs (Intel Xeon)."]}